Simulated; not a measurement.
{"formula": "WPt3", "space_group": "Pmmn", "property": "optical response and colour of a metal", "method": {"name": "r²SCAN", "program": "dft", "known_error": "In our tests on 21 metals, its reflectance near 633 nm missed the measured one by 4 percentage points in the median, but by 19 to 28 in copper, TiN and AuAl₂, and in an earlier test by 38 in VN."}, "notes": ["The spectrum is that of independent particles, without local fields or spin–orbit coupling. The free electrons' damping isn't calculated, but taken as 0.1 eV. The transitions between bands are smeared by 0.1 eV, and their lifetimes, which would smooth peaks and dips, are left out.", "A reflectance is a flat surface's at normal incidence, and the colour is that of its mirror reflection in daylight. They and ε are means over polarisations. The film is free-standing and has that mean ε, and the sunlight is AM1.5G. The sphere is far smaller than the wavelength, and a value for a range is a mean over photon energy.", "The lowest plasmon is taken as the first energy at which ε₁ rises through zero with an ε₂ under 2, or under 5 if that zero is sharp."], "caution": "The crystal's structure or ground state is in some doubt; see the notes after the results.", "structure": {"origin_choice": 2, "cell": {"a": 4.574, "b": 5.488, "c": 4.85}, "sites": [["W", "2a", 0.25, 0.25, 0.1619], ["Pt", "2b", 0.25, 0.75, 0.1451], ["Pt", "4e", 0.25, 0.5007, 0.6617]], "relaxed_in": "r²SCAN", "starting_structure": "a calculated one from the Alexandria database"}, "values": {"unscreened_plasma_energy_of_free_electrons_eV": 3.91, "least_unscreened_plasma_energy_over_polarisations_eV": 2.1, "polarisation_of_plasmon_and_onset": "along b", "lowest_plasmon_eV": null, "interband_onset_eV": null, "reflectance_percent": {"450 nm": 62, "550 nm": 62, "633 nm": 60, "650 nm": 60}, "permittivity_at_633_nm": {"ε1": 16, "ε2": 38}, "interband_ε2": {"0.5 eV": 37, "0.75 eV": 37, "1 eV": 32, "1.25 eV": 42, "1.5 eV": 35, "2 eV": 38, "3 eV": 29, "5 eV": 9.1}, "colour_CIELAB": {"L*": 83, "a*": -1, "b*": -1, "C*": 1}, "sunlight_absorbed_by_an_opaque_piece_percent": 39, "daylight_through_a_10_nm_film_percent": 10, "width_of_hyperbolic_range_eV": 0.08, "absorption_of_a_small_sphere_in_water_um2_per_um3": {"400 to 700 nm": 7.0, "700 to 1350 nm": 2.9}, "mean_interband_ε2_from_800_to_2500_nm": 37}, "ground_state": {"method": "r²SCAN", "program": "dft", "energy_above_hull_meV_per_atom": 15, "magnetic_order": "none"}, "notes_on_the_results": {"notes": ["The free electrons' plasma energy is 3.91 eV (3.3 along a, 5.6 along b and 2.1 along c). The plasmon is given for light polarised along b, where the crystal conducts best. That polarisation's ε₁ first rises through zero at 1.02 eV, but with an ε₂ of 34 that is too damped to count as a plasmon. That polarisation has no plasmon up to 24 eV.", "Up to 8 eV, the mean ε₂ of the transitions between bands has local peaks of 43 at 1.2 eV and 40 at 2.2 eV. For light polarised along b, the ε₂ of the transitions between bands is already over 1 at 0.3 eV, the lowest energy that is looked at, so no onset is given.", "At 633 nm, depending on the polarisation, it reflects 61% along a, 58% along b and 60% along c, a contrast of 3 points.", "The absorption of a small sphere of it in water has no strong, clear peak between 0.5 and 5 eV, but rises to 53 μm² per μm³ by 5 eV. The sphere's plasmon needs ε₁ near −3.5 and a small ε₂.", "From 0.47 eV to 0.55 eV the crystal is hyperbolic: ε₁ is negative for one polarisation and positive for another, and in both larger in size than ε₂. The loss matters least at 0.52 eV, where ε is 30 + 57i along a, −69 + 58i along b and 36 + 30i along c. Its lower end is set by the positive ε₁, and just beyond it ε is 30 + 31i along c. Its upper end is set by the negative ε₁, and just beyond it ε is −55 + 55i along b.", "The remaining notes are on the crystal's structure and ground state.", "Learned potentials relaxed some other structures of this formula and put them higher, and DFT didn't calculate them, so one may still be lower."]}, "run_times": {"this_property": ["r²SCAN single point with independent-particle optics (8 atoms, 490 k-points, 245-point k-mesh for the optics, 148 bands, k·p interpolation between the k-points): 1.9 min on 4 vCPUs (AMD EPYC)."]}}